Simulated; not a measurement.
{"formula": "Cs2TcBr6", "space_group": "Fm-3m", "property": "band gap", "method": {"name": "HSE06, without phonons or spin–orbit coupling", "program": "dft", "known_error": "In our one test on a magnet of a 4d or 5d metal HSE06's gap was about 2 eV wider than the measured one, and in 44 magnetic insulators of 3d metals it missed by 0.7 eV on average."}, "notes": ["Whether the gap is direct is judged in the zone of the magnetic cell, which is twice as large as the crystal's primitive cell and folds its bands.", "Excitations within a partly filled d shell can absorb light far below this gap.", "The remaining notes are on the crystal's structure and ground state.", "r²SCAN+rVV10 can choose the wrong magnetic order, or give one to a crystal that really has none."], "values": {"band_gap_eV": 2.73, "gap_type": "direct", "least_direct_gap_eV": 2.73}, "structure": {"cell": {"a": 10.627}, "sites": [["Cs", "8c", 0.25, 0.25, 0.25], ["Tc", "4a", 0, 0, 0], ["Br", "24e", 0.2377, 0, 0]], "relaxed_in": "r²SCAN+rVV10", "starting_structure": "a calculated one, made by putting other elements into a structure from the Materials Project or the Crystallography Open Database and relaxing it with the learned potential PET-OMat"}, "ground_state": {"method": "r²SCAN+rVV10", "program": "dft", "energy_above_hull_meV_per_atom": 0, "band_gap_eV": 1.89, "magnetic_order": "antiferromagnetic"}, "run_times": {"this_property": ["HSE06 single point with band energies (18 atoms, 18 k-points, bands at 5 k-points, spin-polarised): 65 s on 16 vCPUs (Intel Xeon)."]}}